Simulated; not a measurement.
{"title": "On amorphous HfF₄, one Hf atom takes 2 H in exchange for the surface's halide", "sort": "ligand exchange", "process": "A model of a step in thermal atomic layer etching. Materials and reagents are varied systematically, so this pair needn't be a known or workable etch.", "surface": "amorphous HfF₄. The reacting atom is one of the top Hf atoms, chosen for its low coordination. It starts with 6 F as neighbours, of which 2 F are terminal.", "notation": "Each energy is that of its equation's right side less the left, so it's negative where energy is released. What isn't in square brackets is a gas.", "series": [{"series": "On fluorides and fluorinated surfaces, a metal atom takes 2 H in exchange for the surface's halide", "what_changes": "the surface", "here": "amorphous HfF₄"}, {"series": "On surfaces of HfF₄, a metal atom takes 2 H in exchange for the surface's halide", "what_changes": "the face or the site", "here": "amorphous HfF₄"}, {"series": "On amorphous HfF₄, one Hf atom takes 2 of an anionic ligand in exchange for the surface's halide", "what_changes": "the ligand", "here": "H"}, {"series": "On amorphous HfF₄, one Hf atom takes one H after another", "what_changes": "their number", "here": 2}], "method": {"slab": "The slab is the lowest of 16 melts that were quenched within about 25 ps by the learned potential PET-MAD with D3(BJ). Both its sides were relaxed in r²SCAN+rVV10 before its lowest atoms were held. For this record DFT relaxed all but the 41 held atoms of the slab's 105 (Hf₂₁F₈₄), in a periodic cell of 11.80 by 11.80 Å at 90° (1.39 nm²) that is 30 Å high.", "dft": "Plane-wave PAW DFT in our DFT code, with a cutoff of 570 eV (around which the plane waves fade out), the Γ point alone, Gaussian smearing of 0.02 eV and a dipole correction. Each gas is one molecule in a box, at the same cutoff. Structures were converged on r²SCAN+rVV10's own forces, to 0.03 eV/Å unless a doubt says otherwise, by our optimiser, in which a learned potential only chooses the next point. Each energy is then a single point with a search for lower electronic states, magnetic ones included. The values in HSE06-D3(BJ), rev-vdW-DF2, RPBE and ωB97M-V are such single points on r²SCAN+rVV10's structures, and not those methods' own minima or saddles. RPBE has no dispersion term, so can put a state that dispersion binds, as it does a large adsorbed molecule, far too high.", "search": "Each changed surface was searched with the potential PET-MAD-S 1.6, learned from r²SCAN without spin, with D3(BJ) added, in 144 to 480 relaxations from random starts, short hot dynamics, ligands placed anew and hops of anions. Only forms in which every ligand is whole and bonded to the reacting atom, and no other metal atom has moved by over 1.6 Å, were counted. Those counts include a deeper search, from new starts and with more moves of anions, for the surface with 2 H on its Hf atom and 2 F fewer and the surface without its Hf atom and 4 F. More starts were then made from these states' forms and their relatives' (with other ligands, or more or fewer, on this slab or a like one), and most were first relaxed and ranked with a second learned potential. Such a start led DFT to the given form of [the surface with 1 H on its Hf atom and 1 F fewer]. This record's counts and times leave out that ranking, and the starts that weren't kept. Molecules' shapes and spins were searched with the learned potential OrbMol-v2. DFT relaxed the lowest one or few of each, and its own lowest is given. A lower form may exist."}, "known_errors": ["This sort missed our check against the temperatures at which chlorosilanes and TiCl₄ begin to etch fluoride powders, which tests only an order. Over 17 cases, the energy of an atom's whole removal from one flat face in r²SCAN+rVV10 put 28 of 38 like pairs (74%) in the measured order, where the mark was 75% and chance gives 50%. Those cases rest on seven slabs, and no other ligand or sort of surface was tested.", "A search with twice the effort and another seed led DFT to a form of one of the changed surfaces over 0.1 eV lower in 11 of 46 repeated cases (by up to 1.33 eV). Those repeats were made without any deeper search. On halides, slabs with 1.5 to 2.1 times the atoms changed 12 cases' energies by 0.076 eV on average (2.1% of their mean size), and by at most 0.22. VASP, on the same structures and where it found the same total moments, changed 26 cases' energies by 0.035 eV on average (1.3% of their mean size), and by at most 0.18. A finer k-mesh changed 24 cases' energies by 0.007 eV on average (0.2% of their mean size), and by at most 0.08.", "With two or more ligands on the atom, one search alone can miss a far lower form. ", "Molecules and crystals passed our check of the changes between like cases, against measured or tabulated enthalpies, which include the vibrations that these energies lack. r²SCAN+rVV10's mean errors, with their shares of the enthalpies' mean size, were 0.17 eV (5%) for 19 sublimations of halides, 0.10 eV (9%) for 13 gaseous dimers and adducts, 0.31 eV (33%) for 9 gas reactions that each exchange two to four F for Cl (half of it from InF₃ alone) and 0.33 eV (35%) for 4 reactions that form gaseous acetylacetonates. In the first two groups its values mostly lie above the enthalpies. On r²SCAN+rVV10's structures the four shares were 4, 8, 50 and 52% in HSE06-D3(BJ); 11, 10, 39 and 46% in rev-vdW-DF2; 43, 42, 41 and 53% in RPBE; 4, 5, 35 and 24% in ωB97M-V.", "Energies are electronic ones, extrapolated to no smearing, with no zero-point, thermal or entropy terms and no spin–orbit coupling. They hold for this slab and coverage, and the slab's size wasn't varied for this case.", "These are differences between minima. No barrier was calculated, nor any decomposition of the ligands, and each gas is the one written molecule, though some would condense or form larger ones."], "doubts": ["An amorphous surface has many unlike sites, and this is one site of one small model."], "values": [{"quantity": "energy to take up the last ligand from its acid", "definition": "[the surface with 1 H on its Hf atom and 1 F fewer] + H₂ → [the surface with 2 H on its Hf atom and 2 F fewer] + HF", "eV": {"r²SCAN+rVV10": 2.29, "HSE06-D3(BJ)": 2.01, "rev-vdW-DF2": 2.1, "RPBE": 1.86, "ωB97M-V": 2.19}, "agreement": "The 4 methods with dispersion agree on the sign, and span 0.28 eV, or 12% of r²SCAN+rVV10's value. RPBE, without dispersion, has the same sign as r²SCAN+rVV10."}, {"quantity": "energy for the atom to leave with its ligands", "definition": "[the surface with 2 H on its Hf atom and 2 F fewer] → [the surface without its Hf atom and 4 F] + HfH₂F₂", "eV": {"r²SCAN+rVV10": 3.23, "HSE06-D3(BJ)": 3.13, "rev-vdW-DF2": 2.69, "RPBE": 1.48, "ωB97M-V": 3.15}, "agreement": "The 4 methods with dispersion agree on the sign, and span 0.54 eV, or 17% of r²SCAN+rVV10's value. RPBE, without dispersion, has the same sign as r²SCAN+rVV10."}, {"quantity": "energy for the atom to leave as its plain halide", "definition": "[the starting surface] → [the surface without its Hf atom and 4 F] + HfF₄", "eV": {"r²SCAN+rVV10": 3.0, "HSE06-D3(BJ)": 2.72, "rev-vdW-DF2": 2.23, "ωB97M-V": 3.05}}, {"quantity": "energy of the whole removal from this site", "definition": "[the starting surface] + 2 H₂ → [the surface without its Hf atom and 4 F] + HfH₂F₂ + 2 HF", "eV": {"r²SCAN+rVV10": 7.5, "HSE06-D3(BJ)": 6.83, "rev-vdW-DF2": 6.6, "RPBE": 4.88, "ωB97M-V": 7.25}, "agreement": "The 4 methods with dispersion agree on the sign, and span 0.90 eV, or 12% of r²SCAN+rVV10's value. RPBE, without dispersion, has the same sign as r²SCAN+rVV10."}, {"quantity": "energy to take up the last ligand from another reagent", "definition": "[the surface with 1 H on its Hf atom and 1 F fewer] + SiH₄ → [the surface with 2 H on its Hf atom and 2 F fewer] + SiH₃F", "eV": {"r²SCAN+rVV10": 1.13, "HSE06-D3(BJ)": 1.01, "rev-vdW-DF2": 1.0, "RPBE": 0.89, "ωB97M-V": 1.09}, "agreement": "The 4 methods with dispersion agree on the sign, and span 0.13 eV, or 12% of r²SCAN+rVV10's value. RPBE, without dispersion, has the same sign as r²SCAN+rVV10."}, {"quantity": "energy of the whole removal from this site by that reagent", "definition": "[the starting surface] + 2 SiH₄ → [the surface without its Hf atom and 4 F] + HfH₂F₂ + 2 SiH₃F", "eV": {"r²SCAN+rVV10": 5.19, "HSE06-D3(BJ)": 4.83, "rev-vdW-DF2": 4.4, "RPBE": 2.93, "ωB97M-V": 5.04}, "agreement": "The 4 methods with dispersion agree on the sign, and span 0.79 eV, or 15% of r²SCAN+rVV10's value. RPBE, without dispersion, has the same sign as r²SCAN+rVV10."}], "notes": ["In the search for the surface with 1 H on its Hf atom and 1 F fewer, the learned potential met a form 0.39 eV below the given one, in which a ligand broke up or bonded to another atom than a metal's, and which DFT didn't calculate. That potential is unreliable where electrons pass to such a metal: it put a hydride on ZrF₄ 2.2 eV lower with its H moved to an F, which in r²SCAN+rVV10 is 2.7 eV higher.", "With 1 H, 1 H lies under the surface, and no way there was calculated. So that state's energy isn't that of binding on top.", "In the search for the surface with 2 H on its Hf atom and 2 F fewer, the learned potential met a form 2.34 eV below its own lowest, in which a ligand broke up or bonded to another atom than a metal's, and which DFT didn't calculate. That potential is unreliable where electrons pass to such a metal: it put a hydride on ZrF₄ 2.2 eV lower with its H moved to an F, which in r²SCAN+rVV10 is 2.7 eV higher.", "With 2 H, a form with a ligand on a neighbouring atom may lie lower.", "With 2 H, 1 H lies under the surface, and no way there was calculated. So that state's energy isn't that of binding on top."], "states": {"about": "All of these are r²SCAN+rVV10's, unless a key names another method. An atom's number is its place in the cell, and a bonded neighbour is any atom within about 1.3 times the sum of the covalent radii. A slab's gap and edges are those of the whole thin slab at its k-points, surface states and underside included, so they aren't the material's own. Where a molecule has no bound empty level, its LUMO is a state of its box. The dipole is the whole cell's, and is positive where its positive end is on top. Numbers differ from state to state. Positions are those of the reacting atom, its ligands and their bonded neighbours, or of the atoms around a vacancy, with the vacuum along +z.", "each": [{"state": "the starting surface", "formula": "Hf₂₁F₈₄", "bonded_neighbours_Å": {"Hf101": "F58 1.88, F29 1.88, F81 2.06, F43 2.08, F40 2.08, F64 2.14"}, "bonds_that_tie_it_to_the_surface_Å": {"Hf101": [2.06, 2.08, 2.08, 2.14]}, "bader_charges_e": {"Hf101": 2.89}, "gap_eV": {"r²SCAN+rVV10": 6.51, "HSE06-D3(BJ)": 8.09}, "band_edges_from_the_vacuum_eV": {"r²SCAN+rVV10": {"highest_filled": -10.42, "lowest_empty": -3.9}, "HSE06-D3(BJ)": {"highest_filled": -11.54, "lowest_empty": -3.45}}, "dipole_e_Å": 0.31, "positions_Å": "F29 11.54 6.23 16.30; F40 10.16 8.56 15.70; F43 10.86 7.35 13.63; F58 8.60 5.91 16.45; F64 8.46 6.97 13.86; F81 10.44 4.86 14.20; Hf101 9.96 6.53 15.32"}, {"state": "the surface with 1 H on its Hf atom and 1 F fewer", "formula": "Hf₂₁HF₈₃", "other_starts_relaxed_by_dft_lie_higher_by_eV": [0.38, 0.39, 0.39, 0.4], "bonded_neighbours_Å": {"Hf100": "F29 1.88, F57 1.89, F80 2.04, F40 2.05, F63 2.13, H105 1.97"}, "bonds_that_tie_it_to_the_surface_Å": {"Hf100": [2.04, 2.05, 2.13]}, "ligands'_bonds_to_metal_atoms_Å": ["H: H105–Hf96 1.91, H105–Hf100 1.97"], "rise_from_its_starting_place_Å": -0.09, "bader_charges_e": {"Hf100": 2.82, "H105": -0.57}, "gap_eV": {"r²SCAN+rVV10": 5.45, "HSE06-D3(BJ)": 6.7}, "dipole_e_Å": 0.33}, {"state": "the surface with 2 H on its Hf atom and 2 F fewer", "formula": "Hf₂₁H₂F₈₂", "other_starts_relaxed_by_dft_lie_higher_by_eV": [0.04, 0.04, 0.4, 0.44, 0.44, 0.58], "bonded_neighbours_Å": {"Hf99": "F42 1.88, F57 1.89, F39 2.07, F63 2.12, H104 1.93, H105 1.94"}, "bonds_that_tie_it_to_the_surface_Å": {"Hf99": [2.07, 2.12]}, "ligands'_bonds_to_metal_atoms_Å": ["H: H104–Hf95 1.91, H104–Hf99 1.93", "H: H105–Hf87 1.97, H105–Hf99 1.94"], "rise_from_its_starting_place_Å": -0.21, "bader_charges_e": {"Hf99": 2.72, "H104": -0.56, "H105": -0.56, "sum over the ligands": -1.13}, "gap_eV": {"r²SCAN+rVV10": 5.33, "HSE06-D3(BJ)": 6.51}, "band_edges_from_the_vacuum_eV": {"r²SCAN+rVV10": {"highest_filled": -9.22, "lowest_empty": -3.89}, "HSE06-D3(BJ)": {"highest_filled": -9.97, "lowest_empty": -3.46}}, "dipole_e_Å": 0.41, "positions_Å": "F39 10.18 8.48 15.54; F42 11.62 6.08 16.09; F57 8.72 5.40 15.92; F63 8.58 7.12 13.74; Hf87 11.36 3.98 12.46; Hf95 12.58 7.74 12.67; Hf99 10.06 6.46 15.11; H104 11.00 7.20 13.58; H105 10.52 4.97 13.95"}, {"state": "H₂", "formula": "H₂", "bonded_neighbours_Å": {"H1": "H2 0.74"}, "bader_charges_e": {"H1": 0.0, "H2": 0.0}}, {"state": "HF", "formula": "HF", "bonded_neighbours_Å": {"H1": "F2 0.92"}, "bader_charges_e": {"H1": 0.72, "F2": -0.72}}, {"state": "the surface without its Hf atom and 4 F", "formula": "Hf₂₀F₈₀", "other_starts_relaxed_by_dft_lie_higher_by_eV": [0.06, 0.06, 0.12, 0.28], "bonded_neighbours_Å": {"F39": "Hf86 2.06, Hf93 2.19", "F60": "Hf91 1.89", "Hf86": "F40 1.87, F39 2.06, F75 2.07, F38 2.09, F29 2.10, F41 2.11, F4 2.19", "Hf85": "F17 2.03, F23 2.03, F69 2.04, F49 2.05, F10 2.07, F77 2.08, F63 2.14", "Hf91": "F60 1.89, F30 1.95, F72 2.06, F28 2.10, F66 2.12, F59 2.15, F26 2.18", "F54": "Hf88 1.89", "F77": "Hf85 2.08, Hf99 2.17", "Hf88": "F34 1.89, F54 1.89, F79 2.11, F19 2.13, F64 2.19, F72 2.19, F8 2.30"}, "gap_eV": {"r²SCAN+rVV10": 6.17, "HSE06-D3(BJ)": 7.77}, "dipole_e_Å": 0.2, "positions_Å": "F39 10.83 -3.71 14.05; F54 17.35 -6.09 15.37; F60 8.37 -4.95 13.74; F77 12.93 -8.37 13.70; Hf85 11.38 -7.84 12.42; Hf86 11.46 -1.85 14.67; Hf88 15.67 -5.58 14.66; Hf91 7.07 -4.49 12.45"}, {"state": "HfH₂F₂", "formula": "HfH₂F₂", "bonded_neighbours_Å": {"Hf1": "H3 1.83, H2 1.83, F4 1.87, F5 1.87"}, "bader_charges_e": {"Hf1": 2.47, "H2": -0.55, "H3": -0.55, "F4": -0.69, "F5": -0.69}, "homo_lumo_gap_eV": {"r²SCAN+rVV10": 5.05, "HSE06-D3(BJ)": 5.98}, "positions_Å": "Hf1 8.06 8.18 8.09; H2 7.52 9.38 6.81; H3 6.65 7.70 9.14; F4 9.35 9.01 9.17; F5 8.71 6.65 7.23"}, {"state": "HfF₄", "formula": "HfF₄", "bonded_neighbours_Å": {"Hf1": "F5 1.89, F2 1.89, F4 1.89, F3 1.89"}, "bader_charges_e": {"Hf1": 2.78, "F5": -0.69}}, {"state": "SiH₄", "formula": "SiH₄", "bonded_neighbours_Å": {"Si1": "H2 1.48, H4 1.48, H3 1.48, H5 1.48"}, "bader_charges_e": {"Si1": 2.77, "H5": -0.69}}, {"state": "SiH₃F", "formula": "SiH₃F", "bonded_neighbours_Å": {"Si1": "H3 1.48, H2 1.48, H4 1.48, F5 1.60"}, "bader_charges_e": {"Si1": 2.96, "H4": -0.7, "F5": -0.87}}]}, "run_times": ["r²SCAN+rVV10 relaxation in our DFT code, with the learned potential PET-MAD choosing the steps, 23 runs (100 to 105 atoms): 45 to 273 s each on 16 vCPUs (AMD EPYC, AMD EPYC 9755, Intel Xeon).", "r²SCAN+rVV10 single point in our DFT code, with a search for lower electronic states, 23 runs (100 to 105 atoms): 89 to 973 s each on 16 vCPUs (AMD EPYC, AMD EPYC 9755, Intel Xeon).", "search for low forms with the learned potential PET-MAD and D3(BJ), 7 runs (100 to 105 atoms): 1,017 to 3,853 s each on 16 vCPUs (AMD EPYC, Intel Xeon).", "search for low forms with the learned potential PET-MAD and D3(BJ) (105 atoms): 1,984 s on 32 vCPUs (AMD EPYC).", "rev-vdW-DF2 single point in our DFT code, with a search for lower electronic states, 5 runs (100 to 105 atoms): 50 to 147 s each on 16 vCPUs (AMD EPYC, AMD EPYC 9755).", "RPBE single point in our DFT code, with a search for lower electronic states, 5 runs (100 to 105 atoms): 32 to 88 s each on 16 vCPUs (AMD EPYC, AMD EPYC 9755, Intel Xeon).", "HSE06-D3(BJ) single point in our DFT code, with a search for lower electronic states (105 atoms): 20 s on one H200.", "ωB97M-V single point in our DFT code, with a search for lower electronic states (105 atoms): 47 s on one H200.", "HSE06-D3(BJ) single point in our DFT code, with a search for lower electronic states, 2 runs (105 atoms): 19 s each on one H100.", "ωB97M-V single point in our DFT code, with a search for lower electronic states, 2 runs (105 atoms): 55 to 56 s each on one H100.", "search for a molecule's low forms with the learned potential OrbMol-v2, 6 runs (2 to 5 atoms): 13 to 18 s each on 8 vCPUs (AMD EPYC, Intel Xeon).", "r²SCAN+rVV10 relaxation of a molecule in our DFT code, with the learned potential OrbMol-v2 choosing the steps, 6 runs (2 to 5 atoms): 10 to 37 s each on 16 vCPUs (AMD EPYC).", "r²SCAN+rVV10 single point of a molecule in our DFT code, with a search for lower electronic states, 6 runs (2 to 5 atoms): 32 to 86 s each on 8 vCPUs (AMD EPYC).", "rev-vdW-DF2 single point of a molecule in our DFT code, with a search for lower electronic states, 6 runs (2 to 5 atoms): 16 to 49 s each on 8 vCPUs (AMD EPYC).", "RPBE single point of a molecule in our DFT code, with a search for lower electronic states, 6 runs (2 to 5 atoms): 8 to 29 s each on 8 vCPUs (AMD EPYC).", "HSE06-D3(BJ) single point of a molecule in our DFT code, with a search for lower electronic states, 5 runs (2 to 5 atoms): 19 to 56 s each on 8 vCPUs (AMD EPYC).", "ωB97M-V single point of a molecule in our DFT code, with a search for lower electronic states, 4 runs (2 to 5 atoms): 66 to 215 s each on 8 vCPUs (AMD EPYC).", "HSE06-D3(BJ) single point in our DFT code, with a search for lower electronic states, 2 runs (100 atoms): 699 to 877 s each on 16 vCPUs (Intel Xeon).", "ωB97M-V single point in our DFT code, with a search for lower electronic states, 2 runs (100 atoms): 3,264 to 3,282 s each on 16 vCPUs (Intel Xeon).", "a run of our DFT code that needed more memory (5 atoms): 81 s on 8 vCPUs (AMD EPYC).", "ωB97M-V single point of a molecule in our DFT code, with a search for lower electronic states (5 atoms): 18 s on one H200.", "HSE06-D3(BJ) single point of a molecule in our DFT code, with a search for lower electronic states (5 atoms): 11 s on one H200.", "ωB97M-V single point of a molecule in our DFT code, with a search for lower electronic states (5 atoms): 17 s on one H100."]}